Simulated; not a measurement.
{"step": "Cu(P(CH3)3)(acac)* + H* → Cu(P(CH3)3)* + Hacac*", "abbreviations": {"Hacac": "acetylacetone (enol), C5H8O2", "acac": "acetylacetonate, C5H7O2"}, "face": "η₂-CuAl(001)", "about": "Part of a network of reactions for the thermal atomic layer deposition of CuAl on itself. The slab was cut from the crystal at rev-vdW-DF2's lattice (a = 12.064, b = 4.085, c = 6.914 Å), and is 11.3 Å thick, with its lowest 70% of atoms held and Al and Cu outermost. That cell is monoclinic, with β = 124.9°. In rev-vdW-DF2 it had the lowest surface energy of 43 endings of 6 low-index faces that aren't polar, each in its smallest cell, at chemical potentials midway between those of the film's equilibria with its two neighbouring solids. In rev-vdW-DF2's tests of this slab with Cl, CO and an adatom, a finer k-mesh than the energies' moved an energy of adsorption by up to 0.02 eV (1.6%), a wider cell (where the site was the same) by 0.01 eV (1.1%), and more held layers by 0.05 eV (3.6%), where the percentages are of those energies' mean size. The film is taken to be this form of the crystal, though it may grow in another, or be amorphous.", "method": "Plane-wave PAW DFT in our DFT code. rev-vdW-DF2 made the structures and vibrations, from starts that learned potentials proposed, and r²SCAN+rVV10, optB88-vdW and RPBE are single points on those structures. optB88-vdW is close kin to rev-vdW-DF2, so their agreement shows little, and RPBE has no dispersion, so it binds large fragments too weakly. A star marks what is adsorbed. Each fragment is alone in its cell on a clean face, where a film that grows is crowded and rough. Energies are electronic, with no zero-point energy unless they say so. The slab is Al72Cu66, with its lowest 96 atoms held, in a cell of 1.48 nm² by 30 Å, with a dipole correction. Its k-mesh is 2×2 shifted for structures and 3×3 shifted for energies, which are extrapolated from a Gaussian smearing of 0.2 eV. Each energy had a search for lower electronic states. rev-vdW-DF2's also tested for a magnet, and the other methods have spin only where it found one. Wavenumbers are with the slab held still, so by the reduced mass the stretch of a bond to one of its atoms is too low, by up to about half where that atom is much the lighter. Reactants and products are each at their lowest found, and apart, from runs that aren't among those timed here. For a metal complex that any cycle doses, a whole silane, H2, O2, O3 and N2O, that is only among the forms in which it lands from the gas. Atoms count as bonded within 1.22 times the sum of their covalent radii plus 0.1 Å, and hollows of different stacking aren't told apart.", "search": "The learned potential PET-MAD began 64 scans, and refined the lowest. Another learned potential climbed from 32 copies of the lowest tops. DFT tried 1 of the lowest paths, and a lower one may exist. Moves between sites and conformers are taken to be faster than the step. One calculator jumped between all these structures, which is the likely cause of any warning on its trajectory's energy.", "known_errors": ["Against 15 barriers of small molecules on Ru, Rh, Ir and NiAl, derived from measurements (three are those of functionals that match molecular beams, one of them RPBE), the mean absolute error was 0.41 eV (46% of the mean size) in rev-vdW-DF2, 0.50 (55%) in r²SCAN+rVV10, 0.35 (39%) in optB88-vdW and 0.16 (18%) in RPBE. On average rev-vdW-DF2 put the 7 from the gas 0.56 eV (77%) too low, the 5 splittings on the surface 0.29 eV (31%) too low and the 3 recombinations 0.28 eV (22%) too high. In rev-vdW-DF2, 29 differences between them of over 0.2 eV (0.87 on average) were 58% off, and 86% had the right sign. So rev-vdW-DF2 missed our pass mark (0.2 eV and 25%, with differences under 50% off and 85% right in sign). RPBE met it. Trends between faces are barely tested. No measured case had a halogen, a precursor or a large ligand, or was on Mo or a silicide.", "In all 26 whole reactions that were checked against tabulated enthalpies (of metal halides, carbonyls and RuO₄), all four methods put the way from the gaseous precursor to the film too far uphill, by a mean 1.6 to 1.9 eV a molecule (47% to 57% of the mean size). Their spread doesn't show this error, and how it's shared among the steps is unknown.", "A random 162 steps were searched again on PET-MAD alone, about three times as hard and from another seed. In rev-vdW-DF2 its top was over 0.1 eV lower (about 14% of a typical barrier) in 24, and that much higher in 11. Only 10 of the lower ones were converged saddles that lead to the products, and those were at most 0.5 eV lower.", "As a test of the program alone, VASP made r²SCAN+rVV10 single points on the same structures for 1099 steps of smaller fragments without spin. Its barriers differed from our DFT code's by a mean 0.004 eV (0.6% of their mean size), and by at most 0.03."], "outcome": "On the lowest proposed path DFT couldn't converge this step's saddle, so the barrier is only an estimate, which may be too high or too low. The top is no stationary point: DFT relaxed it with its reacting coordinates held where PET-MAD's path was highest, and with springs on any other bond within the adsorbate that was about to part. Its distances from the slab were held too, as a first relaxation slid away from that point or was otherwise unsound. ", "reaction_energy_eV": {"rev-vdW-DF2": -0.44, "r²SCAN+rVV10": -0.32, "optB88-vdW": -0.33, "RPBE": -0.45, "range": "0.13 eV, 34% of their mean size (0.12 eV without RPBE)", "signs": "agree"}, "in_rev-vdW-DF2": {"apart": {"Cu(P(CH3)3)(acac)*": "Cu to 2 Al and 2 Cu; O to 1 Al (×2)", "H*": "H to 1 Al", "Cu(P(CH3)3)*": "Cu to 3 Al and 2 Cu", "Hacac*": "O to 1 Al (×2); C to 1 Al"}, "at_the_top": {"bonds_to_the_slab_Å": {"Cu1–Cu(s)": [2.42, 2.6], "Cu1–Al(s)": [2.45, 2.52, 2.57], "O7–Al(s)": [1.93], "O15–Al(s)": [1.77]}, "own_bonds_Å": {"C2–C6": 1.48, "C6–O7": 1.35, "C6–C8": 1.39, "C8–C10": 1.41, "C10–C11": 1.49, "C10–O15": 1.29, "Cu1–P20": 2.21, "C16–P20": 1.83, "P20–C21": 1.83, "P20–C25": 1.83, "O7–H29": 1.19}, "bader_charge_e": -1.4, "bader_charges_e": {"Cu1": -0.55, "C2": 0.02, "C6": 0.52, "O7": -1.26, "C8": -0.03, "C10": 0.72, "C11": 0.02, "O15": -1.38, "C16": -0.55, "P20": 1.55, "C21": -0.52, "C25": -0.55}, "work_function_eV": {"clean": 4.1, "with_it": 3.0}, "d_band_centre_of_the_bonded_atoms_when_clean_eV": -3.58, "largest_move_of_a_slab_atom_Å": 0.39, "wavenumbers_cm-1": "1013i 16 45 48 53 57 80 86 97 108 110 126 151 160 166 168 194 198 209 217 219 233 246 258 272 306 342 352 425 438 447 514 569 612 647 709 713 774 802 823 829 903 929 934 936 941 991 1000 1003 1012 1156 1199 1259 1264 1270 1283 1339 1351 1357 1388 1390 1399 1400 1405 1408 1410 1412 1419 1431 1456 1529 2875 2904 2917 2924 2927 2940 2949 2994 3007 3015 3016 3020 3025 3026 3055 3090"}}, "notes": ["Whatever has over nine atoms other than H is in a wider cell than the rest. Each energy is taken against its own cell's clean slab."], "run_times": ["a search for a fragment's poses with the learned potential PET-MAD (166 atoms): 3,077 s on 16 vCPUs (AMD EPYC).", "a search for a step's saddles with the learned potential PET-MAD (167 atoms): 11,167 s on 16 vCPUs (Intel Xeon).", "rev-vdW-DF2 search for a saddle and its ends in our DFT code, with the learned potential PET-MAD choosing the steps (167 atoms): 12,610 s on 16 vCPUs (Intel Xeon).", "rev-vdW-DF2 relaxation of a slab in our DFT code (138 atoms): 83 s on 16 vCPUs (AMD EPYC).", "rev-vdW-DF2 single point on a slab in our DFT code, with a search for lower electronic states, 3 runs (138 to 167 atoms): 58 to 1,354 s each on 16 vCPUs (AMD EPYC, Intel Xeon).", "r²SCAN+rVV10 single point on a slab in our DFT code, with a search for lower electronic states, 2 runs (138 to 167 atoms): 311 to 1,031 s each on 16 vCPUs (AMD EPYC, Intel Xeon).", "optB88-vdW single point on a slab in our DFT code, with a search for lower electronic states, 2 runs (138 to 167 atoms): 102 to 238 s each on 16 vCPUs (AMD EPYC, Intel Xeon).", "RPBE single point on a slab in our DFT code, with a search for lower electronic states, 2 runs (138 to 167 atoms): 87 to 166 s each on 16 vCPUs (AMD EPYC, Intel Xeon).", "searches for saddles and their ends with a learned potential, and not DFT (167 atoms): 45 s on one shared H100.", "rev-vdW-DF2 relaxation of a held top in our DFT code, with the learned potential PET-MAD choosing the steps (167 atoms): 178 s on 16 vCPUs (Intel Xeon).", "rev-vdW-DF2 force constants of an adsorbate by finite differences in our DFT code, 5 runs (167 atoms): 916 to 3,746 s each on 16 vCPUs (AMD EPYC, Intel Xeon)."]}